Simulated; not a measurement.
{"formula": "YAuSe2", "space_group": "P-42_1m", "property": "spin–orbit splittings at the band edges", "method": {"name": "r²SCAN with spin–orbit coupling", "program": "dft", "known_error": "In our tests on 11 semiconductors with no atom heavier than tellurium, r²SCAN's split-off energies were typically 5% under the measured ones (in Carrier and Wei, arXiv:cond-mat/0403409), while its gaps are usually too narrow, and its spin splittings have had only one test against measurement (Sakano et al., arXiv:1205.3005)."}, "notes": ["The bands, and so the gap, were made self-consistent with spin–orbit coupling, with no atom moved.", "Coordinates of k are in the reciprocal axes of the conventional cell."], "caution": "Some of these results are doubtful; see the notes after them.", "structure": {"cell": {"a": 6.564, "c": 4.478}, "sites": [["Y", "2c", 0, 0.5, 0.1902], ["Au", "2a", 0, 0, 0], ["Se", "4e", 0.2003, 0.7003, 0.7112]], "relaxed_in": "r²SCAN", "starting_structure": "a calculated one from the Alexandria database"}, "values": {"r²SCAN_gap_without_the_coupling_eV": 0.67, "r²SCAN_gap_with_the_coupling_eV": 0.66, "valence_top_at": "near k = (0.48, 0.48, 0.5)", "conduction_bottom_at": "near k = (0.01, 0, 0)", "valence_spin_splitting_meV": 11, "conduction_spin_splitting_meV": 10, "conduction_spin_splitting_coefficient_α_eV_Å": 0.49}, "ground_state": {"method": "r²SCAN", "program": "dft", "energy_above_hull_meV_per_atom": 93, "magnetic_order": "none"}, "notes_on_the_results": {"notes": ["r²SCAN's gap with the coupling, 0.66 eV, is well under HSE06's with spin–orbit coupling, 1.13, which can make the spin splittings many times too large.", "Without the coupling, neither edge is a threefold level that lies clear of the other bands, so no split-off energy is given.", "Spins at the valence edge: the next level's spin isn't opposed to the edge's. The edge and the nearest level with an opposed spin lie 11 meV apart. The edge lies 0.028 Å⁻¹ from A, where time reversal makes them meet, and 5.9 meV higher than the band there. At A the level is fourfold, or nearly, so no one linear coefficient describes it. In the directions that were tried, a step of 0.004 Å⁻¹ parts the two levels nearest the gap as an α of up to 0.17 eV Å would, which doesn't count.", "Spins at the conduction edge: the band's two branches lie 9.8 meV apart. The edge lies 0.010 Å⁻¹ from Γ, where time reversal makes them meet, and 3.0 meV lower than the band there. Near Γ they part by 2αk, with a linear coefficient α of 0.49 eV Å across [0 0 1] and next to nothing along it. The spins turn the opposite way to k as k goes round the point, in Dresselhaus's pattern. Their component along any one axis makes up at most 50% of their squared length, with each direction of k weighted by its splitting squared. Rashba's pattern makes up 0% of the spins' squared length, with the same weights.", "The remaining notes are on the crystal's structure and ground state.", "Another structure of this formula, one built by analogy with a form of YAgSe₂, in space group Pnma, lies 37 meV per atom below the crystal.", "At its size, the gap in r²SCAN is typically 20 to 40% too narrow, by our tests, and can be under half the real one."]}, "run_times": {"this_property": ["r²SCAN+SOC single point with band energies (8 atoms, 72 k-points, with a search for the band edges over many further k-points): 27 s on 16 vCPUs (AMD EPYC)."]}}